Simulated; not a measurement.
{"formula": "LiInSe2", "space_group": "Pna2_1", "property": "point defect", "of": {"defect": "F on Se's site", "site": ["Se", "4a", 0.0824, 0.121, 0.3722]}, "method": {"name": "HSE06 supercell at one k-point, with the atoms held where r²SCAN+rVV10 left them after a search in PBEsol, and corrected for its size", "program": "VASP 6.6.1, with our DFT code for the band gap and the permittivities, and pydefect 0.10.1 for the correction"}, "notes": ["Charges from +1 to −3 were calculated, in a supercell of 48 atoms whose images lie 9.9 Å apart. There, at one mean-value k-point, away from Γ, VASP relaxed 21 defect structures with PBEsol, and then, with r²SCAN+rVV10, the best at each charge that the defect held. A relaxation stops, often at its first step in the second functional, once it is predicted to gain under 4 meV more in the first or 8 meV in the second, and that gain is counted. One that runs out of steps may have up to 50 meV left. The size correction (after Kumagai and Oba) uses a static permittivity of 7.5 to 8.4 by axis. Of two sites it is on the one that is lowest at a charge of +1, by 0.02 eV in PBEsol. Its other charges were started only there, and on another site its levels may differ.", "Only the nearest neighbours are listed, so longer bonds may be left out.", "The remaining notes are on the crystal's structure and ground state.", "The gap in r²SCAN+rVV10 is typically 20 to 30% too narrow, by our tests."], "caution": "Some of these results are doubtful; see the notes after them.", "values": {"host_band_gap_eV": 2.66, "stable_charges": [1, -1], "transition_levels": [{"charges": "+1/-1", "above_valence_band_eV": 1.73, "below_conduction_band_eV": 0.93}]}, "structure": {"cell": {"a": 7.22, "b": 8.419, "c": 6.824}, "sites": [["Li", "4a", 0.0872, 0.1233, 0], ["In", "4a", 0.0802, 0.6257, 0.0019], ["Se", "4a", 0.0811, 0.6307, 0.3823], ["Se", "4a", 0.0824, 0.121, 0.3722]], "relaxed_in": "r²SCAN+rVV10", "starting_structure": "a calculated one from the Materials Project"}, "ground_state": {"method": "r²SCAN+rVV10", "program": "our DFT code", "energy_above_hull_meV_per_atom": 0, "magnetic_order": "none"}, "notes_on_the_results": {"notes": ["VASP then ran HSE06 on three of the defect's structures and on the perfect cell, with the atoms held. Those are the states that were stable in r²SCAN or might become so, and the hybrid hasn't tested any other charge. The valence-band top is the perfect cell's highest level, moved by r²SCAN's step from its k-point to the true top, and the gap of 2.7 eV is HSE06's by our DFT code.", "As the Fermi level rises through the gap, the defect's charge goes from +1 to −1. (+1/−1) lies 1.73 eV above the valence-band top and 0.93 eV below the conduction-band bottom. It takes more than one electron at once (negative U), and there the charge 0 lies 0.21 eV higher.", "Counting from the valence-band top, the study from r²SCAN+rVV10's energies, in the same gap, has (+1/−1) at 1.58 eV.", "At a charge of +1, it has 2 Li at 1.92 to 1.95 Å and 1 In at 2.23 Å, where Se had 2 Li at 2.54 Å and 2 In at 2.59 Å (of which 1 In is now 3.84 Å away), and lies 0.6 Å off the site, and one In atom has moved 0.7 Å away from the defect's site. At a charge of −1, it has 2 Li at 1.82 Å and 1 In at 2.39 Å, where Se had 2 Li at 2.54 Å and 2 In at 2.59 Å (of which 1 In is now 3.15 Å away), and lies 0.9 Å off the site, and 2 In atoms have moved 0.6 to 0.7 Å off their sites.", "HSE06 often makes so wide a gap too narrow, by a few tenths of an eV or, in the widest, by over 2 eV, so levels may lie further from one edge or both than is given, and one just inside the true gap may be missed.", "Another form of this crystal is 1 meV per atom lower, so this one may be unstable to a distortion that this supercell can't hold."], "on_the_method": {"known_error": "Twenty donors' levels were 0.13 eV from measured ones on average, but the eight deeper than 0.1 eV were 0.3 off and the worst 1.2."}}, "run_times": {"this_property": ["Our DFT code, r²SCAN single point, 2 runs (16 atoms): 13 s (24 k-points) and 29 s (96 k-points) on 4 vCPUs (Intel Xeon 6975P-C).", "Our DFT code, r²SCAN single point with band energies, 3 runs (16 atoms): from 15 s (24 k-points, bands at 4 k-points) to 53 s (54 k-points, bands at 4 k-points) on 4 vCPUs (Intel Xeon), summing to 2.0 min.", "Our DFT code, HSE06 single point (16 atoms, 36 k-points): 1.8 min on 16 vCPUs (AMD EPYC).", "Our DFT code, r²SCAN DFPT Γ-point phonons, permittivity and Born charges with their ground state (16 atoms, 36 k-points, further k-points of its own for the field's response): 73 s on 16 vCPUs (AMD EPYC).", "pydefect, finite-size charge corrections, 23 runs: 2 to 3 s each on 4 vCPUs, summing to 48 s.", "Its runs, timed or not, include those on the perfect crystal, and the semilocal search for the defect's structures."]}}